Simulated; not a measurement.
{"formula": "KSr4(BO3)3", "space_group": "Ama2", "property": "lattice thermal conductivity", "of": {"temperature_K": 300}, "method": {"name": "the phonons' Boltzmann equation with three-phonon, four-phonon and isotope scattering, and wave-like tunnelling between branches, on forces from r²SCAN", "program": "The DFT code, phono3py 4.13 and FourPhonon 1.3, with our own scripts for the force constants", "known_error": "Our test against measurement left out runs that failed such a check."}, "notes": ["An element's sites are numbered in the order in which the structure lists them.", "Wavevectors q are in the reciprocal axes of the conventional cell.", "The remaining notes are on the crystal's structure and ground state.", "The gap in r²SCAN is typically 20 to 30% too narrow, by our tests."], "caution": "Some of these results are doubtful; see the notes after them.", "values": {"conductivity_W_per_m_K": null}, "structure": {"cell": {"a": 11.033, "b": 11.971, "c": 6.89}, "sites": [["K", "4b", 0.25, 0.0832, 0.0024], ["Sr", "4a", 0, 0, 0.4566], ["Sr", "4b", 0.25, 0.3544, 0.2362], ["Sr", "8c", 0.0298, 0.2851, 0.6031], ["B", "4a", 0, 0, 0.8867], ["B", "4b", 0.25, 0.1246, 0.43], ["B", "4b", 0.25, 0.3296, 0.8153], ["O", "4a", 0, 0, 0.0858], ["O", "4b", 0.25, 0.0454, 0.5723], ["O", "4b", 0.25, 0.3541, 0.6206], ["O", "8c", 0.0257, 0.4022, 0.2865], ["O", "8c", 0.1419, 0.1659, 0.3501], ["O", "8c", 0.1419, 0.3132, 0.916]], "relaxed_in": "r²SCAN", "starting_structure": "a measured one from the Crystallography Open Database"}, "ground_state": {"method": "r²SCAN", "program": "dft", "energy_above_hull_meV_per_atom": 0, "magnetic_order": "none"}, "notes_on_the_results": {"notes": ["The conductivity isn't settled, since the mesh of phonons is too coarse for it.", "The solution itself came to 1.20 W/(m K), as a mean over directions. That and the figures below may be far off, and count as no values. The force constants were fitted to the forces in 70 randomly displaced supercells, with Born charges found by perturbation theory with r²SCAN.", "By direction, the solution came to 1.18 W/(m K) along a, 1.12 along b and 1.31 along c.", "The heat capacity is 2.19 MJ/(m³ K). In displacements as large as classical thermal motion's, the cubic forces are 15% of the harmonic ones. The strongest bonds set that figure, which says little of a loosely held atom. Over all the modes, most of which carry little heat, the phonons' widths are on average 4.2% of their frequencies, and would be 2.7% without four-phonon scattering. Four-phonon collisions make 22% of the scattering of those that carry the heat.", "Half of the heat is carried by phonons below 43 cm⁻¹, and nine tenths below 167, in a spectrum that reaches 1339 and whose widest gap runs from 920 to 1142. Half is carried by free paths of over 15 nm, in modes that hold 0.35% of the heat capacity. Half is carried by phonons that are faster than 2.8 km/s, and half by those that live longer than 4.6 ps. These medians follow whichever modes still carry the heat, so more scattering can raise them.", "By frequency, in steps of 50 cm⁻¹ from zero, the shares of the heat are 60, 21, 7, 5, 2 and 2%, with 4% above 300. By branch, counted from the lowest at each wavevector, the first 6 carry 32, 24, 11, 2, 7 and 1%, and the other 96 together 24%.", "These are the 8 modes with the largest shares of the heat on this mesh of 126 wavevectors, each with its number of equivalent wavevectors, its frequency, speed and lifetime, and their joint share: branch 1 at q = (0, 0, 1/7), ×2, 21 cm⁻¹, 3.0 km/s, 26 ps, 5.7%; branch 3 at q = (0, 1/3, 0), ×2, 50 cm⁻¹, 5.0 km/s, 5.5 ps, 5.0%; branch 1 at q = (0, 1/3, 0), ×2, 27 cm⁻¹, 2.8 km/s, 16 ps, 4.6%; branch 1 at q = (1/3, 0, 0), ×2, 29 cm⁻¹, 2.8 km/s, 14 ps, 4.6%; branch 2 at q = (0, 0, 1/7), ×2, 23 cm⁻¹, 3.3 km/s, 17 ps, 4.4%; branch 1 at q = (0, 1/3, 1/7), ×4, 34 cm⁻¹, 2.7 km/s, 9.8 ps, 4.3%; branch 1 at q = (1/3, 0, 1/7), ×4, 37 cm⁻¹, 2.9 km/s, 7.8 ps, 4.3%; branch 3 at q = (0, 0, 1/7), ×2, 43 cm⁻¹, 5.8 km/s, 5.3 ps, 4.2%. The modes nearest Γ also stand for the longer waves that the mesh misses, so their shares, and those of the lowest frequencies, depend on the mesh. The four-phonon rates are sampled at random, so the lifetime and share of a mode that is scattered mostly that way can be far off.", "It would be 23% higher without four-phonon scattering, 1% higher with one isotope of each element, and the same by relaxation times. Tunnelling between modes gives 36% of it, or 0.43 W/(m K), which is left out of the shares of the heat above. Our own correction for the longest sound waves, which phono3py's mesh samples poorly, gives 15% of the conductivity. In grains of 100 nm, whose walls scatter every phonon, it is 1.06 W/(m K), or 88% as much. That includes 0.43 W/(m K) of tunnelling, which was calculated again with the walls' scattering added to the modes' widths. Of the heat in those grains, tunnelling aside, half is carried below 49 cm⁻¹ and nine tenths below 184, and the lowest three branches carry 61%. With tunnelling, the conductivity within such a grain is 1.06 W/(m K) along a, 0.98 along b and 1.14 along c. Tunnelling isn't calculated again for the mean values without four-phonon scattering and with one isotope of each element, but is held at 0.43 W/(m K).", "By the fitted force constants, the lowest optical mode at Γ is 68 cm⁻¹, with 79% of its kinetic energy on Sr (42% on Sr3 and 36% on Sr1) and 19% on O; and the lowest mode of the waves that double the cell, at q = (1/2, 0, 0), is 42 cm⁻¹, with 62% of its kinetic energy on Sr (32% on Sr3 and 18% on Sr1), 22% on O and 11% on K. A mode can be low because its atoms are heavy, so these shares needn't show which atom is held most loosely.", "At 300 K its phonons are strongly damped. Heat then also shifts their frequencies, which is left out, and can change the value by a third or more. The widths and the four-phonon share may be too high, and the conductivity too low, since the crystal has stiff bonds, with phonons up to 1339 cm⁻¹, and where such bonds swing, as in a molecular ion, this method can overstate four-phonon scattering.", "A separate calculation of its harmonic spectrum, by frozen waves, found no imaginary mode at its own wavevectors."]}, "run_times": {"this_property": ["Drawing of randomly displaced supercells: 3 s on 4 vCPUs (AMD EPYC).", "r²SCAN single point, 70 runs: from 6 s (102 atoms, 2 k-points) to 68 s (170 atoms, 6 k-points) on 16 vCPUs (AMD EPYC), summing to 21 min.", "r²SCAN single point, 4 runs (102 atoms, 1 k-point): 14 to 15 s each on 4 vCPUs (AMD EPYC), summing to 58 s.", "r²SCAN DFPT permittivity and Born charges with their ground state (34 atoms, 24 k-points, further k-points of its own for the field's response): 22 s on 16 vCPUs (AMD EPYC).", "phono3py and FourPhonon, phonon Boltzmann transport with three-phonon scattering and randomly sampled four-phonon processes, after a fit of force constants to given forces (34 atoms, 126 three-phonon q-points): 9.4 min on 16 vCPUs (Intel Xeon).", "Together these used 8.4 vCPU-hours."]}}